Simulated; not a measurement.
{"what": "The passage of one Mn atom through monolayer 1T-HfS₂ with no defect.", "series": ["Metals through monolayer 1T-HfS₂ with no defect (the metal changes)", "Mn through openings in monolayer 1T-HfS₂ (the opening changes)", "Mn through sheets with no defect (the sheet changes)"], "method": "Plane-wave PAW DFT in our DFT code, with a smooth cutoff about 480 eV, Gaussian smearing of 0.01 eV, a dipole correction and a search for lower electronic states at each minimum and top. Structures, and every value that names no other method, are from r²SCAN+rVV10 on Γ alone, at its own lattice constant. The values of HSE06+rVV10, rev-vdW-DF2, RPBE are single points at those structures, and not their own minima or saddles. HSE06's rVV10 has our DFT code's own fitted damping. RPBE has no dispersion. Each value under energies includes the change that r²SCAN+rVV10 gave on a Γ-centred 3×3 k-mesh. The periodic cell is neutral, with one guest, and the sheet free-standing, with no substrate, metal film or field. Energies are static, with no zero-point or thermal terms, and with collinear spin and no spin–orbit coupling.", "search": "The learned potential PET-MAD-S 1.6 proposed the structures: it dropped the atom on up to ten spots of each face (or of one, where they're alike) and put it at 16 random places in the sheet, all within 2.4 Å of the cell's middle, and relaxed 13 ways through, of which 3 had their minima relaxed in DFT. The minima and tops given here were then relaxed in r²SCAN+rVV10, with every atom free and the cell fixed, the tops by a climbing elastic band. The atom was also dropped on any of the usual sites that those lacked in r²SCAN+rVV10 itself. The path is the lowest over all those hops, which may be joined through copies by symmetry. Hops that looked far lower than the highest weren't climbed. No path was tried on which the atom stays behind in place of one of the sheet's, so a lower route may exist. The landings and the path were chosen on the coarser k-mesh. In choosing the deepest minimum, one more within 0.15 eV of the lowest was also compared on the finer one.", "lab_check": "The barriers are unchecked, as we found no measured one for a metal's passage through a known opening. Against related measurements, mostly on supported sheets or bulk crystals, r²SCAN+rVV10 missed two of our marks. Taking a top under the free atom's energy plus 0.3 eV as passable, it gave 4 of 5 reported outcomes (3 of them inferred with DFT's help), but not the only one that was blocked, Au at bilayer silica. For K on graphene it gave a binding 46% (0.46 eV) stronger, and a height just over 7% lower, than those on graphite, against marks of 25% and 7%. It met our marks on 6 bond lengths in graphene's holes (1.2% off on average; 4 are EXAFS fits of N-doped carbon powders) and on adatoms' sites and magnetism (5 of 6 right, but not Co's site).", "known_errors": "The search can miss a lower path or minimum. A second one, with other random starts and twice the effort, moved 5 of 58 random cases' barriers by over 0.1 eV: one down by 0.4 eV (53%), and four up by 8 to 14%. Another learned potential led DFT to a barrier over 0.1 eV lower in 2 of 27 (by 4 to 5%), and to such a deeper minimum in 1 of 28 (by 7% of its binding). Cells about twice as large moved 10 barriers by 0.05 eV on average (1.5% of their mean, but 45% of the smallest), and their binding energies by up to 7%, though the cases that depend most on the k-mesh weren't among them. In 4 cases VASP, on the same structures, differed by up to 0.02 eV in the barrier (at most 8%) and up to 0.13 eV in the binding energy (29% of that one).", "definitions": "A minimum counts if the guest has pulled none of the sheet's atoms from its place, or else only where no other was found. A landing is the lowest such one that an atom dropped from that side relaxed into, which can lie within the sheet, or at which the proposed paths stopped at over 1.9 Å from the middle on that side, if the way from there has the same top. A barrier is the path's top over that landing, so it leaves out the energy to get away again afterwards. The binding energy is the free atom's and the empty sheet's, less that of the deepest minimum that counts, which needn't lie on the path. A height is over the sheet's middle plane, as that lies about the atom. The solid metal is Mn started in its antiferromagnetic γ form, which in r²SCAN+rVV10 slides to bcc.", "doubts": ["Some of these results are doubtful; see the notes after them."], "empty_sheet": {"cell": "Hf16S32", "unstrained_lattice_constant_A": 3.633, "faces_are_alike": true, "widest_straight_channel_radius_to_the_nuclei_A": 1.21, "cell_moment_muB": {"r²SCAN+rVV10": 0.0, "HSE06+rVV10": 0.0, "rev-vdW-DF2": 0.0, "RPBE": 0.0}, "highest_filled_and_lowest_empty_level_from_the_upper_vacuum_eV": {"r²SCAN+rVV10": [-6.69, -5.09], "HSE06+rVV10": [-7.04, -4.94]}}, "free_atom_moment_muB": {"r²SCAN+rVV10": 5.0, "HSE06+rVV10": 5.0, "rev-vdW-DF2": 5.0, "RPBE": 5.0}, "energies": {"barrier_from_above_eV": {"r²SCAN+rVV10": 3.03, "HSE06+rVV10": 3.17, "rev-vdW-DF2": 2.7, "RPBE": 2.75}, "binding_energy_eV": {"r²SCAN+rVV10": 2.32, "HSE06+rVV10": 1.83, "rev-vdW-DF2": 2.56, "RPBE": 2.03}, "top_over_the_free_atom_eV": {"r²SCAN+rVV10": 0.71, "HSE06+rVV10": 1.34, "rev-vdW-DF2": 0.14, "RPBE": 0.72}, "deepest_minimum_over_the_solid_metal_eV": {"r²SCAN+rVV10": 1.13}, "top_over_the_solid_metal_eV": {"r²SCAN+rVV10": 4.17}}, "agreement": {"barrier_from_above": "The 4 functionals span 0.47 eV (16% of r²SCAN+rVV10's value), and agree on the sign.", "binding_energy": "The 4 functionals span 0.73 eV (31% of r²SCAN+rVV10's value), and agree on the sign.", "top_over_the_free_atom": "The 4 functionals span 1.20 eV (169% of r²SCAN+rVV10's value), and agree on the sign."}, "rates": {"about": "log₁₀ of the passages a second of an atom at the upper landing, by Arrhenius's law with an assumed, and not calculated, attempt frequency of 10¹³ per second. It leaves out getting away on the far side, and the atom's leaving by easier ways.", "at_100_C": {"r²SCAN+rVV10": -27.9, "HSE06+rVV10": -29.8, "rev-vdW-DF2": -23.5, "RPBE": -24.1, "spread_in_decades": 6.3}, "at_400_C": {"r²SCAN+rVV10": -9.7, "HSE06+rVV10": -10.7, "rev-vdW-DF2": -7.2, "RPBE": -7.6, "spread_in_decades": 3.5}}, "landing_from_above": {"height_A": 2.25, "nearest_neighbours_A": {"S": [2.26, 2.29, 2.29], "Hf": [3.06, 3.06, 3.26]}, "guest_hirshfeld_moment_muB": 3.95, "guest_bader_charge_e": 1.01, "largest_move_of_a_sheet_atom_A": 0.15, "cell_moment_muB": {"r²SCAN+rVV10": 3.0, "HSE06+rVV10": 3.0, "rev-vdW-DF2": 3.0, "RPBE": 3.0}, "highest_filled_and_lowest_empty_level_from_the_upper_vacuum_eV": {"r²SCAN+rVV10": [-5.09, -4.83], "HSE06+rVV10": [-5.14, -4.63]}}, "top_of_the_path": {"height_A": 0.0, "nearest_neighbours_A": {"S": [2.31, 2.31], "Hf": [2.54, 2.54, 3.14, 3.14]}, "guest_hirshfeld_moment_muB": 3.49, "guest_bader_charge_e": 0.72, "sheet_bonds_opened": ["Hf–S from 2.54 to 4.11 Å", "Hf–S from 2.54 to 4.11 Å"], "largest_move_of_a_sheet_atom_A": 1.04, "cell_moment_muB": {"r²SCAN+rVV10": 3.0, "HSE06+rVV10": 3.0, "rev-vdW-DF2": 3.0, "RPBE": 3.0}, "highest_filled_and_lowest_empty_level_from_the_upper_vacuum_eV": {"r²SCAN+rVV10": [-5.25, -5.07], "HSE06+rVV10": [-5.32, -4.93]}, "energy_of_bending_the_sheet_alone_eV": 3.27}, "path": {"about": "From above to below, in r²SCAN+rVV10, without the finer mesh. Energies count from the landing from above, and the images' include the smearing's entropy.", "steps": [{"minimum_eV": 0.0, "height_A": 2.25, "nearest_neighbours_A": {"S": [2.26, 2.29, 2.29], "Hf": [3.06, 3.06, 3.26]}}, {"hop": "climbed", "top_eV": 2.89, "images_height_A": [2.25, 1.82, 1.23, 0.74, 0.0, -0.75, -1.28, -1.76, -2.25], "images_eV": [0.0, 0.39, 1.16, 2.25, 2.89, 2.24, 1.05, 0.4, 0.0], "images_cell_moment_muB": [3.0, 3.0, 3.0, 3.0, 3.0, 3.0, 3.0, 3.0, 3.0]}, {"minimum_eV": 0.0, "height_A": -2.25, "nearest_neighbours_A": {"S": [2.26, 2.29, 2.29], "Hf": [3.06, 3.06, 3.26]}}]}, "structures": {"about": "Cartesian positions in Å, from r²SCAN+rVV10, of the guest and of 24 of the sheet's atoms about its way.", "cell": [[14.533, 0.0, 0.0], [-7.267, 12.586, 0.0], [0.0, 0.0, 17.0]], "empty": ["Hf -0.91 1.57 0.00", "S 0.91 0.52 1.44", "S -0.91 -0.52 -1.44", "S -0.91 3.67 1.44", "S -2.72 2.62 -1.44", "Hf 0.91 -1.57 0.00", "S 2.73 -2.62 1.44", "S 0.91 -3.67 -1.44", "Hf 2.72 1.57 0.00", "S 4.54 0.53 1.44", "S 2.73 -0.52 -1.44", "Hf 0.91 4.72 0.00", "S 2.72 3.67 1.44", "S 0.91 2.62 -1.44", "Hf 4.54 -1.57 0.00", "S 4.54 2.62 -1.44", "S -4.54 -2.62 1.44", "Hf -4.54 1.57 0.00", "S -2.73 0.53 1.44", "S -4.54 -0.52 -1.44", "Hf -0.91 -4.72 0.00", "Hf -2.72 -1.57 0.00", "S -0.91 -2.62 1.44", "S -2.72 -3.67 -1.44"], "landing_from_above": ["Mn -0.91 -0.59 2.24", "Hf -0.91 1.64 -0.14", "S 0.92 0.57 1.48", "S -0.91 -0.54 -1.45", "S -0.91 3.64 1.41", "S -2.75 2.62 -1.45", "Hf 0.91 -1.58 -0.02", "S 2.71 -2.62 1.45", "S 0.92 -3.68 -1.46", "Hf 2.77 1.58 -0.02", "S 4.53 0.52 1.46", "S 2.74 -0.53 -1.44", "Hf 0.93 4.75 0.02", "S 2.72 3.67 1.44", "S 0.94 2.62 -1.45", "Hf 4.54 -1.58 0.00", "S 4.56 2.61 -1.43", "S -4.52 -2.62 1.45", "Hf -4.59 1.58 -0.02", "S -2.73 0.57 1.48", "S -4.55 -0.53 -1.44", "Hf -0.91 -4.72 -0.04", "Hf -2.73 -1.58 -0.02", "S -0.91 -2.72 1.49", "S -2.74 -3.68 -1.46"], "top_of_the_path": ["Mn 0.00 0.00 0.00", "Hf -1.31 2.01 -0.85", "S 1.15 0.32 1.98", "S -1.15 -0.32 -1.98", "S -1.03 3.55 1.11", "S -3.20 2.94 -1.94", "Hf 1.31 -2.00 0.85", "S 3.20 -2.94 1.94", "S 1.03 -3.55 -1.11", "Hf 2.74 1.47 0.45", "S 4.70 0.48 1.68", "S 2.56 -0.68 -0.92", "Hf 0.90 4.69 -0.05", "S 2.64 3.74 1.56", "S 1.08 2.45 -1.36", "Hf 4.66 -1.64 0.21", "S 4.45 2.53 -1.22", "S -4.45 -2.53 1.22", "Hf -4.66 1.64 -0.21", "S -2.56 0.68 0.92", "S -4.70 -0.48 -1.68", "Hf -0.90 -4.69 0.05", "Hf -2.74 -1.47 -0.45", "S -1.08 -2.45 1.36", "S -2.64 -3.74 -1.56"]}, "notes_on_the_results": {"doubts": ["The finer k-mesh moved r²SCAN+rVV10's binding energy from 2.63 to 2.32 eV, so it probably depends on the cell's size too."]}, "run_times": ["relaxation with r²SCAN+rVV10 in our DFT code (3 atoms): 8 s on 8 vCPUs (AMD EPYC).", "starting structures, relaxed by the learned potential PET-MAD-S 1.6 (48 atoms): 26 s on 4 vCPUs (AMD EPYC).", "r²SCAN+rVV10 relaxations in our DFT code, with searches for lower electronic states, 10 runs (48 to 49 atoms): 41 to 244 s each on 16 vCPUs (AMD EPYC).", "a search for resting places and paths, by the learned potential PET-MAD-S 1.6 (49 atoms): 688 s on 8 vCPUs (AMD EPYC).", "r²SCAN+rVV10 climbing elastic band in our DFT code, with a search for lower electronic states at its top, 3 runs (49 atoms): 545 to 879 s each on 16 vCPUs (AMD EPYC).", "single points in our DFT code, with searches for lower electronic states, by r²SCAN+rVV10, rev-vdW-DF2, RPBE, 5 runs (1 to 49 atoms): 38 to 559 s each on 16 vCPUs (AMD EPYC, Intel Xeon 6975P-C).", "HSE06+rVV10 single point in our DFT code, started from r²SCAN+rVV10's, with searches for lower electronic states, 3 runs (1 to 49 atoms): 14 to 28 s each on one H200.", "single points in our DFT code, with searches for lower electronic states, by r²SCAN+rVV10 (48 atoms): 35 s on 16 vCPUs (AMD EPYC).", "HSE06+rVV10 single point in our DFT code, started from r²SCAN+rVV10's, with searches for lower electronic states (48 atoms): 36 s on one H100.", "r²SCAN+rVV10 relaxation of the solid metal in our DFT code (2 atoms): 13 s on 8 vCPUs (AMD EPYC)."]}